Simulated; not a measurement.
{"material": "amorphous Nb₀.₆Si₀.₄O₂.₃ on monolayer MoTe₂", "family": "amorphous insulators on monolayer channels", "design": {"channel": "MoTe2", "host": "Nb", "guest": "Si", "share": 0.4, "nitrogen": 0}, "what": "one periodic stack of amorphous Nb₀.₆Si₀.₄O₂.₃ and monolayer MoTe₂, with two interfaces", "formula": "Mo12Nb26H8O103Si17Te24", "method": "A stack is periodic, with one perfect trigonal prismatic sheet of 12 formula units between the two faces of a film of the insulator. The film was melted and quenched alone by the learned potential PET-MAD, with every mass set to 25 u, and four hydrogens on each face, which extra anions balance (two H₂O in an oxide). Restraints kept it within 21 Å, the anions apart, and each hydrogen on an anion near its face. That potential, with D3's dispersion, laid the sheet on the film and set the stack's height. Then r²SCAN+rVV10 relaxed its atoms for up to about eight steps at Γ, and r²SCAN at one other k-point lined up the sheet and the film's middle by the potentials at their atoms. The insulator's edges are medians over 6 cells of the glass alone, which PET-MAD quenched and r²SCAN relaxed. They are from PBE0 with 1/ε∞ of exact exchange, in one snapshot of PET-MAD's zero-point and 300 K vibrations. The sheet is cut from the 2H crystal, as r²SCAN+rVV10 relaxes that. Its edges are the free sheet's in HSE06, each moved as spin–orbit coupling moves r²SCAN's. The code is our DFT code, but for the crystal, the spin–orbit shifts and the glass's ε∞, which are VASP's. VASP is version 6.6.1, in our patched build r9 for the channel, and our patched build r10 for the permittivity. Stacks and cells of the glass are tested by their structures, with limits of our own, and those that fail are left out of the means. A stack fails if its film flew apart in the melt, if its film is polarised, if it holds a molecule of N₂, or if it partly crystallised. A cell of the glass fails for either of the last two reasons, and also counts as partly crystallised if neighbouring cations' bond-order vectors q₆ overlap by over 0.5 on average. One with a bond between two anions is also run in r²SCAN on 2×2×2 k-points, and fails unless it has a gap of at least 0.5 eV there. Any that fail several tests are counted under only one. The method's own check against measurements was made without these tests. A film counts as polarised if its ions' formal charges, such as −2 for O, add up to a dipole of over 15 e Å, or if its potential varies by over 1 eV with depth. That potential is r²SCAN's at the atoms, less the bulk glass's, averaged over each of six layers 3 Å deep, and without the part that the two surfaces share in the median of this design's films. In 1 of the 6 cells of the glass that count, the relaxation stopped with a force of over 0.1 eV/Å left. The largest is 0.11 eV/Å. In 5 of the 6 cells of the glass that count, the conduction edge passes over a different number of empty levels in the snapshot than at rest, so its shift with the vibrations is partly a change of level. PET-MAD gives forces in two ways, as the gradient of its energy and by a quicker direct prediction, which needn't agree with it. The glass alone was quenched with the gradient. The stacks, and the glasses in the method's own check against measurements, were quenched with the direct forces.", "check_against_measurements": {"summary": "This method failed its check, against 20 barriers for holes by photoemission on MoS₂ and WS₂ of one or more layers. A change of insulator was 1.31 eV off (root mean square), where 0.5 was allowed and predicting no change gives 1.28. The values were 1.0 eV off, and the worst, one each of TiO₂ and ZnO, 2.5 eV. Three changes of channel on silica were 0.95 eV off, against 0.57. Six conduction edges by internal photoemission were from 0.4 eV too low to 1.4 eV too high. These figures are from before hydrogen was tethered to the anions in the melt. The channel's gap, which the barrier for electrons subtracts, is unchecked, as are the density, the permittivity and the bonds.", "properties": {}}, "caveats": ["A stack has a gap if r²SCAN gives it over 0.3 eV at its one k-point. The others are averaged in, and the mean is unsound if they are the majority.", "By our own rule, a cell is partly crystallised if its cations' strongest Bragg peak is over half a perfect crystal's. Glassy ones have 0.15 to 0.4 of it, and some lie between.", "The hybrid's gaps of these glasses can miss those of real films by about 2 eV either way. Silica's is 9.9 eV against a measured 8.9 (Afanas'ev and Stesmans, 2000).", "The quick quench leaves defects in some films, such as molecules of water, or silicon with under four anions."], "caution": "Some of these results are doubtful; see the notes after them.", "this_stack": {"electron_barrier_ev": null, "hole_barrier_ev": null, "r2scan_gap_at_one_k_point_ev": 0.064}, "mean_of_all_stacks": {"electron_barrier_ev": null, "hole_barrier_ev": null, "percent_with_a_gap": 46.667}, "stacks_in_the_mean": "15 of 16", "partly_crystallised": false, "strongest_bragg_peak_of_the_cations": 0.268, "closest_pair_across_without_hydrogen": {"atoms": "Te–O", "angstrom": 2.83}, "hydrogens_on_no_anion": 0, "oxygens_with_two_or_more_hydrogens": 1, "silicons_with_under_four_anions": 0, "quench_ps": 14.1, "structure_from_learned_potential": {"lattice_angstrom": [[12.271, 0.0, 0.0], [-6.135, 10.627, 0.0], [0.0, 0.0, 28.359]], "sites_fractional": [["Mo", 0.1751, 0.689, 0.066], ["Te", 0.8426, 0.3565, 0.0025], ["Te", 0.8424, 0.3577, 0.1291], ["Mo", 0.3422, 0.0233, 0.0663], ["Te", 0.0079, 0.6885, 0.0025], ["Te", 0.0069, 0.6893, 0.1282], ["Mo", 0.175, 0.1902, 0.0677], ["Te", 0.842, 0.8567, 0.0024], ["Te", 0.842, 0.8555, 0.1291], ["Mo", 0.3408, 0.5226, 0.0664], ["Te", 0.0099, 0.1897, 0.0034], ["Te", 0.0079, 0.1903, 0.1302], ["Mo", 0.5099, 0.858, 0.067], ["Te", 0.1757, 0.5228, 0.0023], ["Te", 0.1752, 0.5238, 0.1302], ["Mo", 0.508, 0.3562, 0.0663], ["Te", 0.1759, 0.026, 0.0036], ["Te", 0.1748, 0.0213, 0.1298], ["Mo", 0.6754, 0.6896, 0.0655], ["Te", 0.3398, 0.3548, 0.004], ["Te", 0.3423, 0.3571, 0.1304], ["Mo", 0.8425, 0.0233, 0.0665], ["Te", 0.5076, 0.6901, 0.0033], ["Te", 0.5091, 0.6905, 0.1286], ["Mo", 0.6754, 0.1907, 0.0662], ["Te", 0.3444, 0.8562, 0.0038], ["Te", 0.3407, 0.8558, 0.1297], ["Mo", 0.8405, 0.5227, 0.0655], ["Te", 0.508, 0.1896, 0.0025], ["Te", 0.5082, 0.1894, 0.1297], ["Mo", 0.0084, 0.8564, 0.0655], ["Te", 0.6734, 0.5222, 0.002], ["Te", 0.6753, 0.5236, 0.1291], ["Mo", 0.0097, 0.3573, 0.0663], ["Te", 0.6755, 0.0231, 0.0033], ["Te", 0.6762, 0.0249, 0.1299], ["O", 0.0245, 0.6689, 0.7925], ["O", 0.3336, 0.4807, 0.6006], ["Si", 0.3354, 0.1941, 0.3001], ["O", 0.2676, 0.5764, 0.8234], ["O", 0.8456, 0.2499, 0.3208], ["O", 0.3781, 0.7582, 0.6568], ["Nb", 0.7687, 0.2127, 0.6696], ["Si", 0.062, 0.0936, 0.6784], ["O", 0.2311, 0.7754, 0.8438], ["Nb", 0.489, 0.4809, 0.3565], ["O", 0.8379, 0.6545, 0.7486], ["O", 0.6627, 0.5382, 0.4845], ["Nb", 0.522, 0.9173, 0.6335], ["Nb", 0.6598, 0.8156, 0.3411], ["Si", 0.4852, 0.8413, 0.4296], ["O", 0.0315, 0.8352, 0.7209], ["O", 0.3308, 0.6582, 0.2554], ["Si", 0.3705, 0.1976, 0.8453], ["O", 0.3635, 0.1224, 0.6201], ["Si", 0.4746, 0.45, 0.6975], ["O", 0.0602, 0.4743, 0.2743], ["Si", 0.0867, 0.7645, 0.3367], ["O", 0.174, 0.2738, 0.3898], ["Nb", 0.8871, 0.7048, 0.5853], ["O", 0.4725, 0.5511, 0.2339], ["O", 0.4368, 0.3312, 0.323], ["O", 0.5874, 0.4843, 0.7358], ["O", 0.3626, 0.4328, 0.8206], ["Nb", 0.1647, 0.6036, 0.404], ["O", 0.0214, 0.4557, 0.7799], ["O", 0.1938, 0.1601, 0.3146], ["O", 0.9534, 0.7192, 0.5237], ["O", 0.9094, 0.5045, 0.7064], ["O", 0.5638, 0.7621, 0.2847], ["O", 0.1166, 0.1044, 0.7309], ["O", 0.6253, 0.8131, 0.635], ["O", 0.8668, 0.5535, 0.4396], ["Nb", 0.783, 0.83, 0.6586], ["Nb", 0.1796, 0.6632, 0.271], ["O", 0.0105, 0.6288, 0.3095], ["O", 0.1477, 0.6969, 0.2154], ["Nb", 0.1215, 0.5941, 0.8264], ["O", 0.2022, 0.4815, 0.4275], ["O", 0.542, 0.2496, 0.7391], ["O", 0.1486, 0.9543, 0.7924], ["O", 0.8398, 0.2724, 0.7291], ["Si", 0.3361, 0.404, 0.8766], ["O", 0.0182, 0.8201, 0.8585], ["O", 0.1695, 0.5282, 0.6548], ["O", 0.5333, 0.9899, 0.4179], ["O", 0.5297, 0.5698, 0.6617], ["Si", 0.2287, 0.0882, 0.5985], ["Nb", 0.9786, 0.683, 0.6906], ["O", 0.3366, 0.7489, 0.4395], ["O", 0.7168, 0.7751, 0.7178], ["O", 0.0084, 0.8377, 0.3359], ["O", 0.3164, 0.5668, 0.5177], ["O", 0.5226, 0.275, 0.835], ["Nb", 0.9328, 0.4314, 0.3183], ["Si", 0.2171, 0.077, 0.7587], ["O", 0.8282, 0.8018, 0.8087], ["O", 0.7271, 0.9945, 0.325], ["O", 0.8148, 0.1289, 0.401], ["O", 0.0006, 0.4703, 0.3789], ["O", 0.3702, 0.093, 0.3207], ["O", 0.3082, 0.0715, 0.7178], ["O", 0.6968, 0.2832, 0.4124], ["O", 0.0872, 0.2351, 0.6635], ["Nb", 0.0231, 0.7275, 0.4615], ["O", 0.4609, 0.7675, 0.5751], ["O", 0.3555, 0.4434, 0.7248], ["O", 0.2969, 0.6287, 0.7335], ["O", 0.1067, 0.3498, 0.5677], ["O", 0.5508, 0.0294, 0.5798], ["O", 0.1017, 0.633, 0.4678], ["O", 0.0133, 0.7019, 0.6229], ["O", 0.6937, 0.0407, 0.66], ["O", 0.0547, 0.5272, 0.8798], ["O", 0.395, 0.0625, 0.5137], ["O", 0.3982, 0.4524, 0.4131], ["O", 0.1262, 0.0455, 0.6405], ["O", 0.1894, 0.8633, 0.932], ["O", 0.656, 0.534, 0.8183], ["Si", 0.1031, 0.1512, 0.357], ["Nb", 0.7016, 0.6708, 0.7738], ["O", 0.2117, 0.8244, 0.3036], ["O", 0.1987, 0.3719, 0.8959], ["O", 0.8465, 0.8319, 0.5908], ["O", 0.2223, 0.2038, 0.5717], ["Nb", 0.7016, 0.4419, 0.4391], ["Si", 0.895, 0.4165, 0.7519], ["O", 0.5832, 0.2882, 0.576], ["Si", 0.2492, 0.6617, 0.6859], ["O", 0.9112, 0.3084, 0.6294], ["Si", 0.8427, 0.1273, 0.3429], ["Nb", 0.6857, 0.1389, 0.432], ["O", 0.0589, 0.0293, 0.3901], ["O", 0.781, 0.4313, 0.3041], ["O", 0.5326, 0.8336, 0.4827], ["Si", 0.9569, 0.8829, 0.3804], ["O", 0.6196, 0.4542, 0.3879], ["O", 0.2399, 0.6456, 0.3481], ["Nb", 0.3667, 0.5541, 0.7766], ["O", 0.8309, 0.6999, 0.6586], ["Nb", 0.5576, 0.1563, 0.5387], ["O", 0.3434, 0.2087, 0.2428], ["O", 0.1059, 0.7378, 0.3918], ["Nb", 0.2707, 0.3632, 0.5444], ["O", 0.4432, 0.5186, 0.9077], ["O", 0.3034, 0.1901, 0.7947], ["Si", 0.2564, 0.9322, 0.5222], ["O", 0.1696, 0.8897, 0.4763], ["O", 0.149, 0.7075, 0.695], ["O", 0.6841, 0.1476, 0.4975], ["O", 0.8239, 0.8695, 0.3644], ["O", 0.5467, 0.797, 0.389], ["O", 0.6125, 0.3197, 0.4931], ["O", 0.4656, 0.0038, 0.6685], ["Nb", 0.9827, 0.7926, 0.7905], ["Si", 0.2489, 0.3819, 0.4277], ["Si", 0.4364, 0.6266, 0.2725], ["O", 0.4419, 0.3202, 0.6715], ["O", 0.6299, 0.6444, 0.3456], ["O", 0.9783, 0.1423, 0.3342], ["O", 0.6777, 0.727, 0.8964], ["Nb", 0.4525, 0.168, 0.6812], ["O", 0.9111, 0.9958, 0.6748], ["O", 0.4324, 0.384, 0.5371], ["Nb", 0.4916, 0.6322, 0.6061], ["O", 0.5355, 0.6679, 0.7821], ["O", 0.2284, 0.3233, 0.4806], ["O", 0.754, 0.5379, 0.5786], ["O", 0.3302, 0.0613, 0.8658], ["O", 0.1879, 0.969, 0.5633], ["Nb", 0.3727, 0.7323, 0.5157], ["Nb", 0.6191, 0.3813, 0.7857], ["Nb", 0.1926, 0.889, 0.8713], ["O", 0.2868, 0.8205, 0.5357], ["O", 0.5832, 0.6031, 0.5656], ["O", 0.9396, 0.802, 0.4268], ["O", 0.3951, 0.5343, 0.3183], ["Nb", 0.0854, 0.366, 0.6299], ["O", 0.7794, 0.3999, 0.7859], ["O", 0.6437, 0.244, 0.6599], ["O", 0.3399, 0.274, 0.8845], ["Nb", 0.6069, 0.4455, 0.5401], ["H", 0.32, 0.0046, 0.312], ["H", 0.7841, 0.5108, 0.3005], ["H", 0.4243, 0.2729, 0.2317], ["H", 0.5169, 0.6001, 0.2066], ["H", 0.7508, 0.7453, 0.8778], ["H", 0.5278, 0.5746, 0.896], ["H", 0.1702, 0.4314, 0.8909], ["H", 0.6546, 0.787, 0.8856]]}, "structure_after_r2scan": {"lattice_angstrom": [[12.271, 0.0, 0.0], [-6.135, 10.627, 0.0], [0.0, 0.0, 28.359]], "sites_fractional": [["Mo", 0.1769, 0.696, 0.0663], ["Te", 0.8433, 0.3625, 0.0027], ["Te", 0.8443, 0.3645, 0.1297], ["Mo", 0.3425, 0.0294, 0.0665], ["Te", 0.009, 0.6947, 0.0024], ["Te", 0.0078, 0.6964, 0.1285], ["Mo", 0.1748, 0.1938, 0.0673], ["Te", 0.8437, 0.8644, 0.0026], ["Te", 0.8445, 0.863, 0.1292], ["Mo", 0.3415, 0.5292, 0.0663], ["Te", 0.0103, 0.1965, 0.0032], ["Te", 0.0097, 0.1974, 0.1303], ["Mo", 0.5138, 0.867, 0.0681], ["Te", 0.1772, 0.5307, 0.0021], ["Te", 0.1767, 0.5304, 0.1301], ["Mo", 0.5106, 0.3642, 0.0663], ["Te", 0.178, 0.0314, 0.0024], ["Te", 0.1754, 0.0274, 0.1304], ["Mo", 0.6782, 0.6956, 0.0658], ["Te", 0.3406, 0.3605, 0.0042], ["Te", 0.3425, 0.3626, 0.1297], ["Mo", 0.843, 0.0306, 0.0667], ["Te", 0.5103, 0.6988, 0.0039], ["Te", 0.5115, 0.6965, 0.1286], ["Mo", 0.6774, 0.1962, 0.0667], ["Te", 0.3481, 0.8638, 0.0044], ["Te", 0.3427, 0.8631, 0.1304], ["Mo", 0.8411, 0.5287, 0.0658], ["Te", 0.5101, 0.1963, 0.0031], ["Te", 0.5099, 0.1967, 0.1297], ["Mo", 0.0112, 0.8642, 0.0653], ["Te", 0.6756, 0.5291, 0.0018], ["Te", 0.6768, 0.5298, 0.1299], ["Mo", 0.0114, 0.3647, 0.0662], ["Te", 0.677, 0.0302, 0.0032], ["Te", 0.6793, 0.0327, 0.1314], ["O", 0.0323, 0.6733, 0.7795], ["O", 0.3251, 0.4718, 0.6029], ["Si", 0.3335, 0.1939, 0.2988], ["O", 0.2635, 0.563, 0.825], ["O", 0.8455, 0.2475, 0.3222], ["O", 0.3823, 0.7477, 0.6584], ["Nb", 0.7708, 0.2104, 0.6685], ["Si", 0.0636, 0.0905, 0.6778], ["O", 0.2423, 0.7792, 0.8339], ["Nb", 0.4877, 0.4793, 0.3563], ["O", 0.8348, 0.6554, 0.75], ["O", 0.6649, 0.5383, 0.4854], ["Nb", 0.5206, 0.9143, 0.6338], ["Nb", 0.6573, 0.8144, 0.3427], ["Si", 0.4843, 0.8406, 0.4315], ["O", 0.0285, 0.8394, 0.7185], ["O", 0.3274, 0.6562, 0.2564], ["Si", 0.3754, 0.1958, 0.8443], ["O", 0.3664, 0.124, 0.6195], ["Si", 0.4732, 0.4502, 0.6984], ["O", 0.0583, 0.4723, 0.2758], ["Si", 0.082, 0.7611, 0.338], ["O", 0.1688, 0.2715, 0.3903], ["Nb", 0.8867, 0.7026, 0.587], ["O", 0.4737, 0.5521, 0.2361], ["O", 0.4356, 0.3294, 0.3231], ["O", 0.5858, 0.4859, 0.7368], ["O", 0.3734, 0.4325, 0.8201], ["Nb", 0.1612, 0.5998, 0.4042], ["O", 0.0231, 0.4539, 0.7747], ["O", 0.1932, 0.1529, 0.3177], ["O", 0.9541, 0.7129, 0.5253], ["O", 0.9042, 0.5014, 0.7044], ["O", 0.5574, 0.7621, 0.2878], ["O", 0.1211, 0.1057, 0.7301], ["O", 0.6258, 0.8082, 0.6342], ["O", 0.8668, 0.5498, 0.4412], ["Nb", 0.7825, 0.8265, 0.6595], ["Nb", 0.1774, 0.6628, 0.272], ["O", 0.0067, 0.6257, 0.3111], ["O", 0.1435, 0.6957, 0.2173], ["Nb", 0.1278, 0.5987, 0.8183], ["O", 0.2019, 0.4803, 0.4284], ["O", 0.5464, 0.2544, 0.7373], ["O", 0.1498, 0.9554, 0.7912], ["O", 0.8335, 0.2675, 0.7288], ["Si", 0.34, 0.4007, 0.8763], ["O", 0.0214, 0.8044, 0.8545], ["O", 0.1702, 0.5251, 0.6573], ["O", 0.5314, 0.9887, 0.4194], ["O", 0.5259, 0.5695, 0.6625], ["Si", 0.2302, 0.0863, 0.5984], ["Nb", 0.9837, 0.6839, 0.6929], ["O", 0.3355, 0.7466, 0.4405], ["O", 0.7168, 0.776, 0.7187], ["O", 0.0041, 0.8346, 0.3383], ["O", 0.3164, 0.5612, 0.5195], ["O", 0.5277, 0.276, 0.8335], ["Nb", 0.93, 0.4285, 0.3183], ["Si", 0.2214, 0.0779, 0.7577], ["O", 0.8346, 0.8109, 0.8075], ["O", 0.7253, 0.9921, 0.3262], ["O", 0.8159, 0.1271, 0.4025], ["O", 0.9994, 0.4673, 0.3792], ["O", 0.3738, 0.0936, 0.3156], ["O", 0.3122, 0.0703, 0.7172], ["O", 0.6944, 0.2799, 0.4122], ["O", 0.0921, 0.2324, 0.662], ["Nb", 0.0215, 0.7228, 0.4634], ["O", 0.4552, 0.7642, 0.5753], ["O", 0.3523, 0.4428, 0.7248], ["O", 0.2901, 0.6288, 0.7379], ["O", 0.1044, 0.3463, 0.5662], ["O", 0.5504, 0.0283, 0.5801], ["O", 0.1041, 0.631, 0.4696], ["O", 0.0121, 0.6999, 0.6244], ["O", 0.6942, 0.0383, 0.6588], ["O", 0.048, 0.5442, 0.8701], ["O", 0.3961, 0.0593, 0.5123], ["O", 0.3965, 0.4492, 0.4131], ["O", 0.1275, 0.0415, 0.6402], ["O", 0.1986, 0.8518, 0.9262], ["O", 0.6593, 0.5366, 0.8189], ["Si", 0.1004, 0.1466, 0.3585], ["Nb", 0.702, 0.6767, 0.777], ["O", 0.2073, 0.8228, 0.3055], ["O", 0.1986, 0.3637, 0.8917], ["O", 0.8495, 0.8307, 0.5913], ["O", 0.2225, 0.2006, 0.5712], ["Nb", 0.7006, 0.4392, 0.4397], ["Si", 0.8927, 0.4137, 0.7497], ["O", 0.5821, 0.288, 0.5759], ["Si", 0.2512, 0.659, 0.6876], ["O", 0.9189, 0.3067, 0.6308], ["Si", 0.8417, 0.1245, 0.3442], ["Nb", 0.6855, 0.1371, 0.4327], ["O", 0.055, 0.0264, 0.3928], ["O", 0.7792, 0.4301, 0.3039], ["O", 0.5284, 0.8318, 0.4852], ["Si", 0.9532, 0.8796, 0.383], ["O", 0.6196, 0.4549, 0.3891], ["O", 0.2427, 0.6476, 0.35], ["Nb", 0.3669, 0.5507, 0.7781], ["O", 0.8283, 0.6969, 0.6596], ["Nb", 0.5575, 0.1542, 0.5393], ["O", 0.3297, 0.2113, 0.2424], ["O", 0.1015, 0.7323, 0.393], ["Nb", 0.2679, 0.3596, 0.5444], ["O", 0.4427, 0.5161, 0.9076], ["O", 0.3089, 0.1906, 0.7935], ["Si", 0.2579, 0.9309, 0.5221], ["O", 0.1689, 0.8855, 0.4766], ["O", 0.1547, 0.7114, 0.6933], ["O", 0.6862, 0.1491, 0.4978], ["O", 0.8195, 0.8657, 0.3681], ["O", 0.5479, 0.7949, 0.3923], ["O", 0.6122, 0.3197, 0.4934], ["O", 0.465, 0.9993, 0.6685], ["Nb", 0.9848, 0.7942, 0.789], ["Si", 0.2477, 0.3799, 0.4277], ["Si", 0.4335, 0.6256, 0.2735], ["O", 0.4404, 0.3202, 0.6719], ["O", 0.6279, 0.6423, 0.3452], ["O", 0.976, 0.1364, 0.3347], ["O", 0.6657, 0.7208, 0.8866], ["Nb", 0.4567, 0.1714, 0.6809], ["O", 0.9125, 0.9939, 0.6751], ["O", 0.4318, 0.3852, 0.5369], ["Nb", 0.4837, 0.6298, 0.6074], ["O", 0.535, 0.67, 0.7824], ["O", 0.2276, 0.3205, 0.4804], ["O", 0.7496, 0.5374, 0.5803], ["O", 0.3362, 0.0583, 0.8629], ["O", 0.1898, 0.9675, 0.5632], ["Nb", 0.366, 0.7263, 0.5158], ["Nb", 0.6227, 0.3857, 0.7854], ["Nb", 0.2012, 0.8845, 0.8671], ["O", 0.2845, 0.8175, 0.537], ["O", 0.5761, 0.6013, 0.5671], ["O", 0.9382, 0.7984, 0.4292], ["O", 0.3923, 0.5323, 0.3195], ["Nb", 0.0937, 0.366, 0.6294], ["O", 0.7821, 0.4021, 0.7855], ["O", 0.6438, 0.2396, 0.6579], ["O", 0.3432, 0.2702, 0.8835], ["Nb", 0.6054, 0.4444, 0.5406], ["H", 0.3208, 0.0045, 0.3084], ["H", 0.7827, 0.5076, 0.2951], ["H", 0.4022, 0.2772, 0.2268], ["H", 0.5005, 0.5912, 0.2054], ["H", 0.7534, 0.7449, 0.8845], ["H", 0.5257, 0.5779, 0.8958], ["H", 0.1768, 0.429, 0.8909], ["H", 0.6651, 0.7974, 0.8935]]}, "definitions": "The barrier for holes is the channel's valence edge less the insulator's, and that for electrons is the insulator's conduction edge less the channel's. By our own rule, the glass's valence edge passes over one filled level for every 20 anions, which in oxides usually puts it 0.2 to 0.7 eV under the highest, and with nitrogen can put it further. Its conduction edge passes over up to as many empty levels that are spread over fewer than ten atoms.", "notes_on_the_results": {"caveats": ["The barriers rest on the dipoles of the film's faces, which the potential and the assumed amount of hydrogen set, and the standard errors leave that out. The potential feels no long-range field, and nothing keeps a film unpolarised. So a stack's barriers are for the film's middle, between faces whose own can differ by up to 1 eV in the stacks that count. An insulator that is grown on a sheet may meet it quite differently, and its screening of the sheet's gap isn't included."], "why_null": "Most of this design's stacks have no gap, so charge can cross their interfaces and pin the line-up. The mean barriers are left null, as are those of each stack with no gap."}, "run_times": ["r²SCAN and HSE06 on the channel in our DFT code, 2 runs (3 to 12 atoms): 17 to 235 s each on 16 vCPUs (AMD EPYC, Intel Xeon).", "melt and quench of the film with PET-MAD, 16 runs (154 atoms): 963 to 2,609 s each on 4 vCPUs (AMD EPYC, Intel Xeon).", "relaxation of the sheet on the film with PET-MAD and D3, 16 runs (190 atoms): 459 to 737 s each on 4 vCPUs (AMD EPYC).", "r²SCAN+rVV10 relaxation of the stack in our DFT code, 16 runs (190 atoms): 121 to 253 s each on 16 vCPUs (AMD EPYC, Intel Xeon).", "melt, quench and vibrations of the glass with PET-MAD, on its energy's gradient, 6 runs (99 atoms): 3,130 to 3,443 s each on 4 vCPUs (AMD EPYC).", "r²SCAN relaxation of the glass in our DFT code, 6 runs (99 atoms): 164 to 548 s each on 16 vCPUs (AMD EPYC, Intel Xeon).", "levels of the glass in our DFT code, once with HSE06 and twice with dielectric-dependent PBE0, 6 runs (99 atoms): 202 to 544 s each on 16 vCPUs (AMD EPYC, Intel Xeon)."]}